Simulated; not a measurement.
{"material": "amorphous Ca₀.₈Ta₀.₂O₁.₁₁N₀.₁₂ on GaN", "family": "amorphous insulators on GaN and silicon carbide", "design": {"channel": "GaN", "host": "Ca", "guest": "Ta", "share": 0.2, "nitrogen": 0.1}, "what": "one cell of amorphous Ca₀.₈Ta₀.₂O₁.₁₁N₀.₁₂", "formula": "Ca40Ta10N6O56", "method": "Quenched from the melt with the learned potential PET-MAD, which also gave the vibrations, and relaxed with its cell in r²SCAN (our DFT code). The gap with vibrations is from one snapshot, so its difference from the gap at rest is noisy. A gap is at Γ. It passes over one filled level for every 20 anions, and up to as many empty ones that are spread over fewer than ten atoms. The optical permittivity is from r²SCAN in VASP.", "check_against_measurements": {"summary": "Barriers for holes were compared with 18 photoemission values from three groups, mostly of simple oxides on GaN. A change of insulator within one group's values was 0.63 eV off, against 1.03 eV for predicting no change, but among the metal oxides alone it was hardly better than predicting no change. Barriers for electrons failed the same check (1.6 eV off, no better than no change), and oxynitrides, the interface's own dipole and the other properties are unchecked.", "properties": {"barrier for holes": {"bar": "missed, with an error in a change of 0.63 eV, where 0.5 was allowed and predicting no change gives 1.03", "least_change_taken_as_resolved": "0.65 eV"}}, "failed": {"barrier for electrons": "an error in a change of 1.63 eV, against a bar of 0.50 and 1.60 for predicting no change"}}, "known_limit": "Against 12 measured cases on GaN and SiC, ten of this method's conduction edges were within about 0.8 eV, as often high as low. MgO's was about 3 eV too low, and that of an oxide of Al and Ti 1.5 eV too high. So a change in the barrier for electrons between insulators was no better than predicting none.", "caveats": ["By our own rule, a cell is partly crystallised if its cations' strongest Bragg peak is over half a perfect crystal's. Glassy ones have 0.15 to 0.4 of it, and some lie between.", "The hybrid's gaps of these glasses can miss those of real films by about 2 eV either way. Silica's is 9.9 eV against a measured 8.9 (Afanas'ev and Stesmans, 2000), and MgO's barriers on GaN are 2.3 eV for holes and 0.1 for electrons, against a measured 1.2 and 2.8 (Supardan and colleagues, 2019)."], "quench_ps": 13.8, "partly_crystallised": false, "gap_ev": {"r2scan": 2.235, "hse06": 3.002, "dielectric_dependent_pbe0": 3.942, "dielectric_dependent_pbe0_with_vibrations": 3.75}, "cations": {"Ca": {"anions_around": 5.6, "median_bond_angstrom": 2.371}, "Ta": {"anions_around": 5.0, "median_bond_angstrom": 1.944}}, "largest_force_left_ev_angstrom": 0.187, "structure_from_learned_potential": {"lattice_angstrom": [[12.102, 0.0, 0.0], [0.0, 12.102, 0.0], [0.0, 0.0, 12.102]], "sites_fractional": [["O", 0.6242, 0.2651, 0.5551], ["O", 0.1668, 0.6465, 0.1942], ["O", 0.464, 0.8345, 0.5309], ["Ca", 0.281, 0.4724, 0.4425], ["O", 0.671, 0.1974, 0.802], ["Ca", 0.5631, 0.7726, 0.9708], ["Ca", 0.3275, 0.6904, 0.8701], ["O", 0.8446, 0.517, 0.9112], ["Ca", 0.5888, 0.0845, 0.6598], ["Ta", 0.1947, 0.2955, 0.9991], ["Ta", 0.1873, 0.8831, 0.9805], ["O", 0.181, 0.9982, 0.8771], ["N", 0.7432, 0.2066, 0.2991], ["O", 0.7588, 0.4902, 0.6542], ["O", 0.3605, 0.5898, 0.3137], ["Ca", 0.9332, 0.5555, 0.6431], ["Ca", 0.5726, 0.0547, 0.9126], ["Ca", 0.133, 0.2449, 0.2615], ["O", 0.9275, 0.0096, 0.8857], ["Ca", 0.3561, 0.7046, 0.1522], ["O", 0.3194, 0.5731, 0.0183], ["Ca", 0.7278, 0.8123, 0.7378], ["Ca", 0.9697, 0.0652, 0.0665], ["Ca", 0.5048, 0.2832, 0.836], ["O", 0.3396, 0.8335, 0.0036], ["O", 0.0324, 0.7995, 0.3257], ["O", 0.8757, 0.26, 0.8548], ["O", 0.4095, 0.3108, 0.4471], ["Ca", 0.1247, 0.6088, 0.0212], ["Ta", 0.6092, 0.836, 0.4857], ["N", 0.4482, 0.055, 0.7762], ["O", 0.6762, 0.4508, 0.3617], ["Ca", 0.0225, 0.4, 0.4677], ["O", 0.5607, 0.2175, 0.029], ["N", 0.0925, 0.912, 0.1052], ["O", 0.1677, 0.2948, 0.8444], ["Ca", 0.3807, 0.9487, 0.3972], ["O", 0.4313, 0.0996, 0.5088], ["Ca", 0.2878, 0.1326, 0.8124], ["N", 0.1203, 0.7701, 0.9013], ["O", 0.9584, 0.2197, 0.4637], ["Ca", 0.0393, 0.9184, 0.7744], ["O", 0.2211, 0.1211, 0.3906], ["O", 0.6471, 0.7239, 0.3762], ["O", 0.0433, 0.9891, 0.6067], ["Ca", 0.497, 0.5198, 0.0096], ["Ca", 0.0116, 0.5715, 0.2906], ["Ca", 0.6683, 0.0979, 0.1435], ["Ca", 0.6827, 0.5562, 0.8072], ["N", 0.5933, 0.9353, 0.0703], ["O", 0.514, 0.5179, 0.5233], ["O", 0.8571, 0.1206, 0.679], ["Ca", 0.7317, 0.3198, 0.9653], ["O", 0.9861, 0.1298, 0.2453], ["Ca", 0.3334, 0.9271, 0.647], ["Ca", 0.9376, 0.6826, 0.8711], ["O", 0.1451, 0.4235, 0.323], ["O", 0.3493, 0.8546, 0.2508], ["Ta", 0.7658, 0.3663, 0.2704], ["Ta", 0.4381, 0.262, 0.1179], ["O", 0.9883, 0.3686, 0.6588], ["O", 0.0681, 0.5622, 0.7879], ["Ta", 0.5067, 0.3676, 0.5544], ["Ta", 0.2933, 0.1857, 0.5094], ["Ca", 0.2635, 0.4829, 0.1904], ["Ca", 0.0909, 0.9625, 0.4318], ["O", 0.9476, 0.672, 0.1116], ["O", 0.6469, 0.7202, 0.599], ["O", 0.8736, 0.0018, 0.4125], ["O", 0.7447, 0.7362, 0.9162], ["O", 0.466, 0.1462, 0.2199], ["Ca", 0.1707, 0.4254, 0.6922], ["O", 0.2788, 0.2938, 0.1514], ["Ca", 0.7316, 0.5798, 0.4923], ["O", 0.914, 0.779, 0.7108], ["Ca", 0.6647, 0.836, 0.2234], ["O", 0.6847, 0.9367, 0.58], ["O", 0.7789, 0.1177, 0.0014], ["Ca", 0.4157, 0.966, 0.1277], ["O", 0.4242, 0.355, 0.6805], ["O", 0.3086, 0.7497, 0.7022], ["O", 0.2032, 0.3132, 0.5373], ["Ta", 0.8164, 0.1133, 0.833], ["Ca", 0.0404, 0.1768, 0.6338], ["O", 0.7151, 0.9804, 0.8164], ["N", 0.8526, 0.8982, 0.164], ["Ca", 0.8693, 0.9538, 0.5875], ["O", 0.236, 0.1149, 0.6325], ["Ca", 0.4674, 0.6704, 0.6437], ["O", 0.1169, 0.4226, 0.0351], ["O", 0.5097, 0.6559, 0.8331], ["O", 0.4781, 0.4005, 0.1642], ["O", 0.7391, 0.4171, 0.1283], ["O", 0.1683, 0.5545, 0.5571], ["Ca", 0.7955, 0.3107, 0.6663], ["Ca", 0.9859, 0.4061, 0.8634], ["Ca", 0.7822, 0.9098, 0.9855], ["Ca", 0.776, 0.5977, 0.0604], ["O", 0.2367, 0.872, 0.4823], ["Ca", 0.5672, 0.1498, 0.391], ["O", 0.5879, 0.9491, 0.3675], ["Ta", 0.883, 0.1407, 0.356], ["O", 0.1095, 0.1867, 0.0542], ["O", 0.9196, 0.5605, 0.4609], ["Ta", 0.9838, 0.8168, 0.1779], ["Ca", 0.1432, 0.7008, 0.6573], ["Ca", 0.2246, 0.74, 0.3513], ["O", 0.3565, 0.2527, 0.9667], ["O", 0.5748, 0.6565, 0.1217], ["Ca", 0.5411, 0.5702, 0.299], ["O", 0.9125, 0.3923, 0.2936], ["O", 0.598, 0.4237, 0.8966]]}, "structure_after_r2scan": {"lattice_angstrom": [[11.764, 0.126, -0.193], [0.126, 11.938, 0.02], [-0.193, 0.02, 12.18]], "sites_fractional": [["O", 0.6623, 0.256, 0.5622], ["O", 0.1629, 0.6484, 0.2028], ["O", 0.4553, 0.8374, 0.5233], ["Ca", 0.2767, 0.4862, 0.4307], ["O", 0.6674, 0.1997, 0.7982], ["Ca", 0.4789, 0.8358, 0.8975], ["Ca", 0.2444, 0.6588, 0.8394], ["O", 0.905, 0.5301, 0.9634], ["Ca", 0.5755, 0.0744, 0.6753], ["Ta", 0.1957, 0.2798, 0.9997], ["Ta", 0.1567, 0.8756, 0.9899], ["O", 0.1577, 0.9968, 0.8898], ["N", 0.7411, 0.2279, 0.3046], ["O", 0.8082, 0.5164, 0.6863], ["O", 0.3717, 0.5912, 0.31], ["Ca", 0.9776, 0.5478, 0.615], ["Ca", 0.5692, 0.0757, 0.9218], ["Ca", 0.1367, 0.2442, 0.2516], ["O", 0.9153, 0.9915, 0.904], ["Ca", 0.3601, 0.7053, 0.132], ["O", 0.304, 0.5745, 0.0085], ["Ca", 0.7391, 0.8302, 0.7279], ["Ca", 0.9591, 0.0598, 0.0763], ["Ca", 0.5252, 0.314, 0.8333], ["O", 0.3155, 0.8384, 0.0036], ["O", 0.0057, 0.8328, 0.3643], ["O", 0.8739, 0.2641, 0.8599], ["O", 0.4234, 0.3322, 0.4366], ["Ca", 0.0691, 0.6077, 0.0468], ["Ta", 0.6056, 0.8302, 0.4865], ["N", 0.4421, 0.9966, 0.7875], ["O", 0.6438, 0.4294, 0.4095], ["Ca", 0.0414, 0.3655, 0.4619], ["O", 0.5753, 0.2431, 0.0221], ["N", 0.0766, 0.8973, 0.1246], ["O", 0.1665, 0.2718, 0.8434], ["Ca", 0.3925, 0.9751, 0.3826], ["O", 0.4582, 0.1072, 0.5123], ["Ca", 0.2929, 0.1076, 0.8211], ["N", 0.0853, 0.7619, 0.9115], ["O", 0.9911, 0.1809, 0.4764], ["Ca", 0.025, 0.9131, 0.7742], ["O", 0.2491, 0.1445, 0.3968], ["O", 0.6438, 0.7099, 0.3888], ["O", 0.0747, 0.9685, 0.6031], ["Ca", 0.4898, 0.5481, 0.9868], ["Ca", 0.0282, 0.5783, 0.3151], ["Ca", 0.6768, 0.0774, 0.1595], ["Ca", 0.6583, 0.5821, 0.7839], ["N", 0.5734, 0.9399, 0.0549], ["O", 0.547, 0.5031, 0.6057], ["O", 0.8825, 0.0963, 0.7008], ["Ca", 0.7488, 0.3278, 0.9968], ["O", 0.0038, 0.0982, 0.259], ["Ca", 0.3135, 0.93, 0.6311], ["Ca", 0.9274, 0.6606, 0.8294], ["O", 0.1511, 0.4196, 0.3123], ["O", 0.3868, 0.8549, 0.2418], ["Ta", 0.7798, 0.3866, 0.3217], ["Ta", 0.4502, 0.2652, 0.1135], ["O", 0.0067, 0.3547, 0.6504], ["O", 0.0931, 0.545, 0.7723], ["Ta", 0.5416, 0.3603, 0.5406], ["Ta", 0.3256, 0.2085, 0.5185], ["Ca", 0.2694, 0.4829, 0.1767], ["Ca", 0.1059, 0.0033, 0.4167], ["O", 0.9204, 0.68, 0.1689], ["O", 0.6372, 0.7229, 0.615], ["O", 0.8221, 0.0371, 0.4099], ["O", 0.7498, 0.7258, 0.8869], ["O", 0.4779, 0.1424, 0.2065], ["Ca", 0.1884, 0.3956, 0.7053], ["O", 0.2847, 0.2898, 0.1436], ["Ca", 0.715, 0.5747, 0.52], ["O", 0.9199, 0.7857, 0.6714], ["Ca", 0.6061, 0.8207, 0.214], ["O", 0.6871, 0.9415, 0.5734], ["O", 0.7771, 0.1264, 0.0077], ["Ca", 0.3985, 0.9805, 0.1138], ["O", 0.4466, 0.2976, 0.6521], ["O", 0.2675, 0.7527, 0.6769], ["O", 0.226, 0.3404, 0.5381], ["Ta", 0.8153, 0.11, 0.845], ["Ca", 0.057, 0.1608, 0.6522], ["O", 0.7041, 0.9876, 0.8225], ["N", 0.8286, 0.9181, 0.1707], ["Ca", 0.8848, 0.9541, 0.5604], ["O", 0.2559, 0.1344, 0.6357], ["Ca", 0.4439, 0.6822, 0.6449], ["O", 0.1238, 0.4146, 0.0248], ["O", 0.4722, 0.6557, 0.8246], ["O", 0.4746, 0.4132, 0.1527], ["O", 0.746, 0.4562, 0.1889], ["O", 0.1141, 0.5916, 0.4866], ["Ca", 0.8131, 0.3184, 0.6812], ["Ca", 0.9963, 0.405, 0.8647], ["Ca", 0.761, 0.8909, 0.9858], ["Ca", 0.7707, 0.6082, 0.0617], ["O", 0.2418, 0.8862, 0.4532], ["Ca", 0.6422, 0.1089, 0.4295], ["O", 0.5882, 0.9382, 0.3659], ["Ta", 0.895, 0.159, 0.3501], ["O", 0.1029, 0.1811, 0.0626], ["O", 0.8692, 0.4839, 0.4274], ["Ta", 0.9572, 0.8308, 0.2116], ["Ca", 0.1152, 0.7742, 0.5576], ["Ca", 0.2545, 0.7492, 0.3324], ["O", 0.3637, 0.2295, 0.9655], ["O", 0.5644, 0.6575, 0.1215], ["Ca", 0.5501, 0.5468, 0.2741], ["O", 0.9378, 0.3203, 0.3056], ["O", 0.6274, 0.4478, 0.905]]}, "run_times": ["r²SCAN and HSE06 on the channel's crystal in our DFT code (4 atoms): 11 s on 16 vCPUs (Intel Xeon).", "melt, quench and vibrations of the glass with PET-MAD, 6 runs (112 atoms): 2,282 to 2,369 s each on 4 vCPUs (AMD EPYC).", "r²SCAN relaxation of the glass in our DFT code, 6 runs (112 atoms): 209 to 995 s each on 16 vCPUs (AMD EPYC, Intel Xeon).", "levels of the glass in our DFT code, once with HSE06 and twice with dielectric-dependent PBE0, 6 runs (112 atoms): 305 to 668 s each on 16 vCPUs (AMD EPYC, Intel Xeon).", "melt and quench of the insulator on the channel with PET-MAD, 10 runs (289 atoms): 1,284 to 3,739 s each on 16 vCPUs (AMD EPYC).", "r²SCAN relaxation of the stack in our DFT code, 10 runs (379 atoms): 475 to 1,218 s each on 16 vCPUs (AMD EPYC, Intel Xeon)."]}